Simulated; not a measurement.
{"formula": "ZrTi3Sb2", "space_group": "Pmc2_1", "property": "magnetocrystalline anisotropy and orbital moments", "method": {"name": "r²SCAN with spin–orbit coupling, in the projected form, by second variation, summed by tetrahedra, without the spins' canting", "program": "dft", "known_error": "On 20 ferromagnetic metals in our tests, given their measured structures and orders, it had the measured easy direction for 16 and the anisotropy constant within a factor of two for 10, but another order can reverse its sign. r²SCAN has no unique form for spins that can tilt. On 60 random magnets with small cells, in the DFT code but with smearing, older PAW data and coarser k-meshes, the spin–orbit part in its multicollinear form, which we trust less, differed from the projected form's by a median of 21%, and had the other sign for 6."}, "notes": ["In the calculated order, spins are parallel out to 2.86 Å, and opposed in all of the Ti1–Ti2 pairs at 2.92 Å and in all of the Ti3–Ti3 pairs at 3.02 Å. An element's sites are numbered as they come in the structure. The real crystal's pattern can be another.", "The anisotropy is for 0 K, and includes the dipolar energy. We haven't tested the orbital moments against measurements.", "The remaining notes are on the crystal's structure and ground state.", "r²SCAN can give a metal moments that are too large, or that the real one lacks, and can choose the wrong order."], "caution": "The crystal's structure or ground state is in some doubt; see the notes after the results.", "structure": {"cell": {"a": 4.55, "b": 8.73, "c": 5.883}, "sites": [["Zr", "2a", 0, 0.0433, 0], ["Ti", "2a", 0, 0.2983, 0.478], ["Ti", "2b", 0.5, 0.211, 0.7605], ["Ti", "2b", 0.5, 0.4613, 0.2426], ["Sb", "2a", 0, 0.3806, 0.9491], ["Sb", "2b", 0.5, 0.1318, 0.2965]], "relaxed_in": "r²SCAN", "starting_structure": "a calculated one from the Alexandria database"}, "values": {"anisotropy_constant_MJ_per_m3": 0.17, "anisotropy_energy_meV_per_magnetic_atom": 0.04, "easy_axis": "a", "hard_axis": "c", "direction_is_clear_of_the_k_point_error": true, "orbital_moments_μB": {"spins along a": {"Zr": -0.001, "Ti1": -0.017, "Ti2": -0.019, "Ti3": -0.007}, "spins along b": {"Zr": -0.004, "Ti1": -0.01, "Ti2": -0.014, "Ti3": -0.01}}}, "ground_state": {"method": "r²SCAN", "program": "dft", "energy_above_hull_meV_per_atom": 109, "magnetic_order": "antiferromagnetic"}, "notes_on_the_results": {"notes": ["Spin–orbit coupling is added to the collinear state by second variation. In r²SCAN the spin moments within atomic spheres are Zr ±0.19, Ti1 ±0.71, Ti2 ±0.83, Ti3 ±0.72 μB.", "The easiest direction is a. Spins along b cost 0.040 meV per magnetic atom more, and along c, the hardest, 0.043. The barrier between the first two is K = 0.166 MJ/m³, to within about 0.026 from the k-points and how they are summed.", "In meV per magnetic atom, the energy along b less that along a is made of +0.0393 from spin–orbit coupling in second variation with smearing, +0.0028 from removing the smearing and −0.0017 from the dipolar fields between the atoms (without a sample's shape). Half the change in each element's spin–orbit energy is Zr +0.0076, Ti +0.0080, Sb +0.0232. That splits what two elements cause together equally between them, and would add up to the first part if second order were exact.", "Orbital moments are means over a site's atoms, projected on orthogonalised (Löwdin) atomic orbitals, in second variation, and positive where parallel to the atom's spin.", "The dipolar part is summed over the spin density of the run without spin–orbit coupling. It leaves out each atom's field on itself, taking an atom to be all the points that lie nearest to it.", "In its projected form, r²SCAN sees the spin density only along the direction that is being tested, so a tilt of the spins away from that direction has no exchange field. Symmetry lets the spins cant when they lie along some of these directions. The projected form leaves out the energy of that canting, which can exceed the whole anisotropy, and reverse its sign.", "The finest k-mesh has 1,536 points. The directions' energies are summed on it by tetrahedra, which have no smearing but converge more slowly with the k-mesh. The density, the spin and orbital moments and the elements' shares have a Gaussian smearing of 0.1 eV. The PAW data and the cutoff, of 396 eV, are the defaults of the DFT code.", "The remaining notes are on the crystal's structure and ground state.", "Started from a learned potential's guess instead, DFT relaxes the crystal into another form, with space group Pmc2_1 and 19.81 Å³ per atom, which is 81 meV per atom lower, and which the energy above the hull doesn't count."]}, "run_times": {"this_property": ["r²SCAN single point (12 atoms, 192 k-points, spin-polarised): 54 s on 8 vCPUs (Intel Xeon).", "NumPy and SciPy, dipolar sum over the spin density: 6 s on 8 vCPUs (Intel Xeon).", "r²SCAN single point with force-theorem magnetic anisotropy, continued from the converged state (12 atoms, 192 k-points, 1,536-point k-mesh for the non-self-consistent bands, spin-polarised): 8.3 min on 8 vCPUs (Intel Xeon).", "Together these used 74 vCPU-minutes."]}}